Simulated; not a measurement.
{"formula": "HfTiMn2", "space_group": "P4/mmm", "property": "magnetocrystalline anisotropy and orbital moments", "method": {"name": "r²SCAN with spin–orbit coupling, in the projected form, by second variation, summed by tetrahedra", "program": "dft", "known_error": "On 20 ferromagnetic metals in our tests, given their measured structures and orders, it had the measured easy direction for 16 and the anisotropy constant within a factor of two for 10, but another order can reverse its sign. r²SCAN has no unique form for spins that can tilt. On 60 random magnets with small cells, in the DFT code but with smearing, older PAW data and coarser k-meshes, the spin–orbit part in its multicollinear form, which we trust less, differed from the projected form's by a median of 21%, and had the other sign for 6. In the projected form, second variation came within 10% of self-consistent runs for 56 of the 58 of those that had both."}, "notes": ["The anisotropy field is 2K/M, the magnetic hardness is √(K/μ₀M²), and the bound on the energy product is for a coercivity as large as that field.", "With so heavy an element, second variation can be a third off a self-consistent result.", "The anisotropy is for 0 K, and includes the dipolar energy. We haven't tested the orbital moments against measurements.", "The remaining notes are on the crystal's structure and ground state.", "r²SCAN can give a metal moments that are too large, or that the real one lacks, and can choose the wrong order.", "r²SCAN's large moments on Mn made several metals' volumes over 5% too large in our tests."], "structure": {"cell": {"a": 3.193, "c": 6.416}, "sites": [["Hf", "1a", 0, 0, 0], ["Ti", "1b", 0, 0, 0.5], ["Mn", "2h", 0.5, 0.5, 0.2771]], "relaxed_in": "r²SCAN", "starting_structure": "a calculated one from the Alexandria database"}, "values": {"anisotropy_constant_MJ_per_m3": 13.6, "anisotropy_energy_meV_per_magnetic_atom": 2.8, "easy_axis": "c", "direction_is_clear_of_the_k_point_error": true, "anisotropy_field_T": 50, "magnetic_hardness_parameter": 6.02, "bound_on_the_energy_product_kJ_per_m3": 94, "spin_magnetisation_T": 0.69, "orbital_moments_μB": {"spins along c": {"Hf": -0.111, "Ti": 0.0, "Mn": -0.035}, "spins along a": {"Hf": -0.068, "Ti": -0.026, "Mn": -0.016}}}, "ground_state": {"method": "r²SCAN", "program": "dft", "energy_above_hull_meV_per_atom": 78, "magnetic_order": "ferrimagnetic"}, "notes_on_the_results": {"notes": ["Spin–orbit coupling is added to the collinear state by second variation. In r²SCAN the spin moments within atomic spheres are Hf −0.50, Ti −1.09, Mn 3.13 μB. The magnetic atoms are taken to be those of Mn.", "The easy axis is c. Spins at right angles to it, along a, cost 2.78 meV per magnetic atom more, so K = 13.61 MJ/m³, to within about 0.65 from the k-points and how they are summed.", "In meV per magnetic atom, the energy along a less that along c is made of +2.76 from spin–orbit coupling in second variation with smearing, +0.02 from removing the smearing and +0.01 from the dipolar fields between the atoms (without a sample's shape). Half the change in each element's spin–orbit energy is Hf +2.76, Ti −0.02, Mn −0.14. That splits what two elements cause together equally between them, and would add up to the first part if second order were exact.", "Orbital moments are means over a site's atoms, projected on orthogonalised (Löwdin) atomic orbitals, in second variation, and positive where parallel to the atom's spin.", "The dipolar part is summed over the spin density of the run without spin–orbit coupling. It leaves out each atom's field on itself, taking an atom to be all the points that lie nearest to it.", "In its projected form, r²SCAN sees the spin density only along the direction that is being tested, so a tilt of the spins away from that direction has no exchange field.", "The finest k-mesh has 4,096 points. The directions' energies are summed on it by tetrahedra, which have no smearing but converge more slowly with the k-mesh. The density, the spin and orbital moments and the elements' shares have a Gaussian smearing of 0.1 eV. The PAW data and the cutoff, of 528 eV, are the defaults of the DFT code."]}, "run_times": {"this_property": ["r²SCAN single point (4 atoms, 512 k-points, spin-polarised): 15 s on 4 vCPUs (Intel Xeon).", "NumPy and SciPy, dipolar sum over the spin density: 2 s on 4 vCPUs (Intel Xeon).", "r²SCAN single point with force-theorem magnetic anisotropy, continued from the converged state (4 atoms, 512 k-points, 4,096-point k-mesh for the non-self-consistent bands, spin-polarised): 90 s on 4 vCPUs (Intel Xeon).", "Together these used 7.1 vCPU-minutes."]}}